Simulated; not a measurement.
{"formula": "Sr2Co2O5", "space_group": "Cm", "property": "phonon spectrum", "method": {"name": "harmonic phonons by finite displacements in r²SCAN+U", "program": "Our DFT code for the forces and phonopy 4.13 for the interpolation, with our own scripts for the force constants and sums", "known_error": "In our tests of r²SCAN, 11 of 136 crystals with a measured structure had an imaginary mode, and in 7 crystals whose lowest mode was at 20i to 73i cm⁻¹, VASP's lay within 9 cm⁻¹ of it."}, "notes": ["The force constants are from frozen waves at 8 distinct wavevectors, on a superlattice that is at least 11 Å across.", "Its magnetic state has less symmetry than its space group, as has any distortion that comes with it, which can split modes, and where it makes two kinds of one named point, the softer is listed.", "The LO–TO splitting is from Born charges and ε∞ found by perturbation theory in our DFT code with PBEsol+U, on the crystal as relaxed in PBEsol+U, with a U of 3.32 eV on Co, so the longitudinal modes and the highest frequency are less sure than the rest.", "The optical frequencies at Γ are without the shift of the longitudinal modes.", "The zone's boundary is listed only where a wave doubles the cell.", "The forces are those of its calculated ferrimagnetic order at 0 K.", "The dispersion's lines are in the reciprocal axes of the conventional cell, and run from Γ up to the wave that doubles the primitive cell. A point with * is interpolated, which is least sure for the lowest branches, and can make a real mode imaginary. At ζ = 0 the longitudinal modes have their shift for that direction. The moments make some equivalent directions unlike. Each line is only one of those, and its indices don't say which.", "A negative frequency is an imaginary one.", "Wavevectors q are in the reciprocal axes of the conventional cell. After ≡ comes the shortest equivalent one.", "The remaining notes are on the crystal's structure and ground state.", "In our tests on oxides, the gap in r²SCAN with a U missed measured ones by 0.5 eV on average, and was about as often too wide as too narrow.", "r²SCAN+U can choose the wrong magnetic order, or give one to a crystal that really has none."], "caution": "Some of these results are doubtful; see the notes after them.", "values": {"has_imaginary_modes": true, "most_imaginary_frequency_cm-1": -59, "most_imaginary_at": "q = (0, 0, 1/2)", "highest_frequency_cm-1": 783, "optical_frequencies_at_gamma_cm-1": [78, 84, 113, 116, 124, 151, 151, 157, 163, 172, 230, 262, 270, 301, 307, 310, 327, 335, 378, 578, 628, 637, 708, 766], "highest_longitudinal_frequency_at_gamma_cm-1": 783, "frequencies_at_zone_boundary_cm-1": {"q = (0, 0, 1/2)": [-59, -48, 57, 74, 74, 97, 125, 134, 137, 181, 200, 215, 217, 239, 256, 262, 267, 299, 317, 335, 380, 416, 571, 634, 682, 738, 762], "q = (1, 0, 0) ≡ (0, 1, 0)": [-58, 72, 79, 93, 99, 105, 120, 141, 156, 172, 187, 200, 209, 216, 258, 271, 277, 314, 322, 338, 374, 378, 597, 655, 673, 716, 763], "q = (1, 0, 1/2)": [-46, 75, 89, 89, 107, 108, 121, 148, 154, 164, 175, 178, 204, 237, 266, 273, 274, 288, 323, 332, 372, 394, 604, 643, 668, 733, 761], "q = (1/2, 1/2, 0)": [-35, 61, 75, 81, 86, 109, 122, 133, 140, 164, 182, 192, 221, 234, 241, 276, 289, 306, 316, 325, 378, 405, 589, 627, 651, 757, 776], "q = (1/2, 1/2, 1/2)": [-10, 55, 60, 72, 101, 116, 123, 139, 168, 181, 195, 209, 223, 229, 242, 260, 279, 305, 334, 345, 366, 392, 593, 629, 706, 709, 767]}, "dispersion_cm-1": {"(ζ, 0, 0)": {"ζ = 0": [0, 0, 0, 78, 84, 113, 120, 124, 151, 156, 163, 165, 194, 230, 262, 273, 301, 310, 319, 327, 367, 378, 590, 629, 637, 755, 780], "ζ = 1/2*": [10, 30, 64, 70, 100, 100, 115, 131, 153, 155, 175, 178, 188, 246, 250, 265, 300, 316, 321, 321, 370, 396, 595, 634, 642, 747, 778], "ζ = 1": [-58, 72, 79, 93, 99, 105, 120, 141, 156, 172, 187, 200, 209, 216, 258, 271, 277, 314, 322, 338, 374, 378, 597, 655, 673, 716, 763]}, "(0, ζ, 0)": {"ζ = 0": [0, 0, 0, 84, 86, 116, 120, 143, 151, 154, 157, 172, 214, 232, 262, 270, 301, 307, 315, 335, 375, 394, 578, 628, 708, 718, 766], "ζ = 1/2*": [21, 58, 73, 74, 114, 122, 127, 139, 143, 164, 166, 179, 213, 237, 247, 281, 294, 302, 327, 343, 367, 387, 590, 638, 693, 720, 770], "ζ = 1": [-58, 72, 79, 93, 99, 105, 120, 141, 156, 172, 187, 200, 209, 216, 258, 271, 277, 314, 322, 338, 374, 378, 597, 655, 673, 716, 763]}, "(0, 0, ζ)": {"ζ = 0": [0, 0, 0, 78, 87, 113, 124, 135, 151, 154, 163, 164, 200, 230, 270, 273, 305, 310, 322, 327, 343, 378, 578, 637, 653, 725, 768], "ζ = 1/4*": [30, 37, 65, 68, 87, 99, 112, 134, 148, 148, 181, 189, 197, 230, 265, 276, 297, 305, 316, 331, 362, 399, 574, 636, 667, 730, 767], "ζ = 1/2": [-59, -48, 57, 74, 74, 97, 125, 134, 137, 181, 200, 215, 217, 239, 256, 262, 267, 299, 317, 335, 380, 416, 571, 634, 682, 738, 762]}}, "density_of_states": {"bin_width_cm-1": 40, "percent_of_modes": [2, 7, 11, 10, 11, 7, 8, 9, 5, 6, 1, 0, 0, 0, 3, 4, 3, 2, 3, 4], "percent_imaginary": 2.7}, "mean_frequency_cm-1": null, "zero_point_energy_meV_per_atom": null, "vibrational_entropy_J_per_K_mol_atoms": null, "isochoric_heat_capacity_J_per_K_mol_atoms": null}, "structure": {"cell": {"a": 8.006, "b": 7.677, "c": 5.596, "beta": 133.46}, "sites": [["Sr", "4b", 0, 0.2483, 0], ["Co", "2a", 0.0394, 0, 0.5343], ["Co", "2a", 0.4659, 0, 0.4494], ["O", "2a", 0.2402, 0, 0.9932], ["O", "2a", 0.3071, 0, 0.5817], ["O", "2a", 0.7589, 0, 0.6625], ["O", "4b", 0.4299, 0.2834, 0.3896]], "relaxed_in": "r²SCAN+U (U = 2.3 eV on Co)", "starting_structure": "a calculated one from the Materials Project"}, "ground_state": {"method": "r²SCAN+U", "program": "our DFT code", "energy_above_hull_meV_per_atom": 57, "magnetic_order": "ferrimagnetic"}, "notes_on_the_results": {"notes": ["There are imaginary modes at 7 of the 8 wavevectors that were calculated. The lowest calculated mode is 59i cm⁻¹ at q = (0, 0, 1/2). It has 73% of its kinetic energy on Sr and 27% on O. So the crystal would distort at 0 K, unless zero-point motion prevents it. Heat can make such a structure stable, which harmonic phonons can't show.", "The sums over the modes don't count as values, since they need every mode to be real. With every imaginary mode, which is 2.7% of all, taken as a real one of the same size, the sums over the zone give a mean frequency of 288 cm⁻¹, a zero-point energy of 53.5 meV per atom, and at 298 K an entropy of 27.0 and a heat capacity of 20.6 J/(K·mol of atoms). The lowest gap in the spectrum runs from 416 to 571 cm⁻¹.", "The remaining notes are on the crystal's structure and ground state.", "The crystal's relaxation began in space group P1 with 9 atoms in the primitive cell, and ended within 0.03 Å of the higher symmetry of space group Cm.", "Another structure of this formula, one from the Materials Project in space group Pnma, lies 55 meV per atom below the crystal.", "Its opposed Co moments are equal, as in an antiferromagnet, and it counts as ferrimagnetic only because no symmetry relates their sites."]}, "run_times": {"this_property": ["Our DFT code, r²SCAN+U single point, 244 runs (spin-polarised): from 14 s (9 atoms, 6×6×6 k-mesh) to 93 s (18 atoms, 108 k-points) on 16 vCPUs (Intel Xeon), summing to 3.0 h.", "Our DFT code, PBEsol+U single point, 4 runs (9 atoms, spin-polarised): from 9 s to 12 s (both of those: 48 k-points, light settings) on 4 vCPUs (Intel Xeon), summing to 41 s.", "Our DFT code, PBEsol+U search for the lowest filling of the orbitals, 2 runs (9 atoms, 3×3×3 k-mesh, spin-polarised, light settings): 11 to 13 s each on 4 vCPUs (Intel Xeon).", "Our DFT code, PBEsol+U relaxation, 2 runs (9 atoms, spin-polarised): 28 s (7×7×7 k-mesh, 2 steps) and 30 s (4×4×4 k-mesh, 15 steps) on 16 vCPUs (Intel Xeon).", "Our DFT code, PBEsol+U single point with band energies, 2 runs (9 atoms, 7×7×7 k-mesh, spin-polarised): 19 s (bands at 39 k-points) and 41 s (bands at 264 k-points) on 16 vCPUs (Intel Xeon).", "Our DFT code, PBEsol+U DFPT permittivity and Born charges with their ground state (9 atoms, 5×5×5 k-mesh, further k-points of its own for the field's response, spin-polarised): 64 s on 16 vCPUs (Intel Xeon).", "phonopy, phonon spectrum and thermal properties from given force constants (9 atoms): 5 s on 4 vCPUs (AMD EPYC).", "phonopy, phonon density of states from given force constants (9 atoms): 3 s on 4 vCPUs (AMD EPYC).", "phonopy, phonon dispersion from given force constants (9 atoms): 2 s on 4 vCPUs (AMD EPYC).", "Together these used 48 vCPU-hours."]}}